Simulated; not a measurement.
{"formula": "LaPdSbO6", "space_group": "P312", "property": "point defect", "of": {"defect": "Pd on Sb's site"}, "method": {"name": "r²SCAN supercell at one k-point, searched from several starting structures in PBEsol, relaxed in VASP, given its energies by single points in our DFT code, corrected for its size, and set against HSE06's band edges", "program": "VASP 6.6.1 for the supercells' structures, with our DFT code for their energies, our DFT code for the band edges and the permittivity, and pydefect 0.10.1 for the correction", "known_error": "This sort of defect wasn't checked systematically, but donors' levels deeper than 0.1 eV were 0.4 eV from measured ones on average, and anion vacancies' 0.6 eV; formation energies were 0.5 eV off for Schottky and Frenkel pairs, nearly all in halides, and a like calculation of neutral oxygen vacancies was 0.8 eV off. All those tests but the oxygen vacancies' had VASP's energies for the supercells, and not our DFT code's. The cells weren't relaxed again in our DFT code, which would usually change the energies only slightly."}, "notes": ["Charges from +3 to −3 were calculated, in a supercell of 72 atoms whose images lie 10.5 Å apart. There, at one mean-value k-point, away from Γ, VASP relaxed 24 defect structures with PBEsol, and then, with r²SCAN, the best at each charge that the defect held. A relaxation stops, often at its first step in the second functional, once it is predicted to gain under 4 meV more in the first or 8 meV in the second, and that gain is counted. One that runs out of steps may have up to 50 meV left. The size correction (after Kumagai and Oba) uses a static permittivity of 12.9 to 15.3 by axis.", "Where Pd has a partly filled d or f shell, its levels are less sure, since r²SCAN misplaces such a shell.", "Each charge's spin was chosen at a k-point that splits degenerate levels, and in PBEsol unless another came close there, so a higher one may be the true one. Only the nearest neighbours are listed, so longer bonds may be left out. In such a compound of Pd, HSE06's gap may be too wide as well as too narrow, and the levels' depths err with it. The edges' error also passes into the formation energies of charged states, and of those with a shallow or localised carrier.", "The remaining notes are on the crystal's structure and ground state.", "In our tests on compounds of Rh, Ir, Pd, Pt or Au with oxygen or a halogen, the gap in r²SCAN was typically 30 to 50% narrower than HSE06's, which may itself be too wide."], "caution": "Some of these results are doubtful; see the notes after them.", "values": {"host_band_gap_eV": 3.55, "stable_charges": null, "transition_levels": [{"charges": "+1/0", "above_valence_band_eV": null, "below_conduction_band_eV": null}, {"charges": "0/-1", "above_valence_band_eV": null, "below_conduction_band_eV": null}], "formation_energy_with_fermi_level_at_valence_band_top_eV": {"+1": null, "0": null, "-1": 2.97}, "formation_energy_with_fermi_level_in_mid_gap_eV": 1.19, "growth_for_these_energies": {"chemical_potentials_from_elements_at_0_K_eV": {"Pd": -0.66, "Sb": -4.44}, "in_equilibrium_with": ["solid LaSbO₄ from the Materials Project", "solid PdO from the Materials Project", "solid LaPd₂O₄ from the Materials Project"]}, "opposite_growth": {"chemical_potentials_from_elements_at_0_K_eV": {"Pd": -0.66, "Sb": -4.06}, "in_equilibrium_with": ["solid LaSbO₄ from the Materials Project", "solid PdO from the Materials Project", "solid LaSb₃O₉ from the Materials Project"], "adds_to_formation_energy_eV": 0.38}, "unpaired_electrons": {"+1": 2, "0": 1, "-1": 0}}, "structure": {"cell": {"a": 5.232, "c": 5.237}, "sites": [["La", "1a", 0, 0, 0], ["Pd", "1d", "1/3", "2/3", 0.5], ["Sb", "1f", "2/3", "1/3", 0.5], ["O", "6l", 0.3673, 0.0014, 0.7107]], "relaxed_in": "r²SCAN", "starting_structure": "a calculated one, made by putting other elements into a structure from the Materials Project or the Crystallography Open Database and relaxing it with the learned potential PET-OMat"}, "ground_state": {"method": "r²SCAN", "program": "our DFT code", "energy_above_hull_meV_per_atom": 0, "magnetic_order": "none"}, "notes_on_the_results": {"notes": ["Aligned by the mean electrostatic potential, HSE06's valence-band top lies 0.92 eV below r²SCAN's, and its conduction-band bottom 0.44 eV above r²SCAN's, whose gap is 2.19 eV with the supercell's settings. These values leave out spin–orbit coupling, which narrows the ground state's gap by 0.05 eV. Unless it is said below, a deep level stays put while those edges move, so its depth changes by that edge's shift.", "The formation energies and levels are from single points in our DFT code with r²SCAN, at the same k-point, on the structures that VASP relaxed: the perfect cell's and the defect's at charges of +3, +1, 0 and −1, and also as the trapped hole distorts it. The elements' energies are our DFT code's too, as the chemical potentials are. The structures, the spins, the orbitals that decide which states count and the relaxation that follows a capture are VASP's. So are r²SCAN's own gap and band edges above. Any other structure's energy is VASP's, plus the two codes' difference at the nearest of those charges.", "At a charge of −1, it has 6 O at 2.00 Å, where Sb had 6 O at 1.99 Å. At a charge of 0, with one unpaired electron and 50% of the atoms' spin on one Pd and two O, it has 6 O at 1.98 Å, where Sb had 6 O at 1.99 Å. At a charge of +1, with two unpaired electrons and 49% of the atoms' spin on one Pd and four O, it has 6 O at 1.97 Å, where Sb had 6 O at 1.99 Å.", "By these energies the crystal can't form from O₂ at 1000 K and 1 bar (−1.10 eV for O), so the growth that needs the least of that gas is taken, whether or not it is the best.", "The following capture's numbers are only for information, and aren't settled, since the energy of one of its two charges isn't. At a charge of 0 the defect can capture an electron from the conduction-band bottom, which frees 2.19 eV. The atoms then move, by 1.3 amu^½ Å in mass-weighted distance, and give 0.48 eV to phonons, so the emission peaks at 1.71 eV. Of that relaxation, 0.28 eV is the correction for the cell's size, mostly for the ions' polarisation beyond it. The motion and its forces are only those within the cell. By the forces that set off that motion, the phonons' mean energy is 60 meV. That makes the band 0.40 eV wide at half its height in the cold, and 0.44 eV at 300 K. The classical barrier to capture and the Huang–Rhys factor are too sensitive to the small forces that were left on the initial structure to be given. Any error in HSE06's gap passes into these energies. Stiff modes rule the phonons' mean energy, so a Huang–Rhys factor made from it would be a lower bound. This isn't the light of a transition within Pd's own d or f shells, which wasn't calculated. The electron is taken from its band's edge, though by this method it first traps itself in this crystal, by 0.79 eV, which would lower the zero-phonon line by as much. In our tests in GaN, this method's emission peaks were 0.15 to 0.9 eV too low.", "This method gives each carrier all of its band edge's move from r²SCAN to HSE06, or none of it, though a carrier may really take a part. Carriers that several atoms near the defect share are given none, which may leave the calculated state too low at a charge of +3, +1 and 0. Carriers in a wide orbital are given all of it, which raises the calculated state by 0.9 eV at a charge of +3, and may be too much. So the energy at a charge of +3, +1 or 0 turns on that, and isn't settled. That leaves the list of stable charges and the levels (+1/0) and (0/−1) unsettled.", "These numbers aren't settled, and are only for information. The charges that came out stable are +1, 0 and −1. With the Fermi level at the valence-band top, the formation energy came out at 2.49 eV at a charge of +3, 0.60 eV at +1 and 1.61 eV at 0. Counted from the valence-band top, the runs put the level (+1/0) at 1.01 eV and the level (0/−1) at 1.36 eV.", "With the Fermi level less than 0.58 eV below the conduction-band bottom its energy is below zero, so it would form until it had pushed the Fermi level back."]}, "run_times": {"this_property": ["Our DFT code, r²SCAN single point, 7 runs: from 6 s (9 atoms, 81 k-points) to 77 s (72 atoms, 1 k-point) on 4 vCPUs, summing to 4.8 min.", "Our DFT code, HSE06 single point with band energies (9 atoms, 81 k-points, bands at 7 k-points): 1.8 min on 16 vCPUs (AMD EPYC).", "Our DFT code, r²SCAN single point with band energies (9 atoms, 6×6×6 k-mesh, bands at 4 k-points): 10 s on 4 vCPUs (AMD EPYC).", "Our DFT code, r²SCAN DFPT Γ-point phonons, permittivity and Born charges with their ground state (9 atoms, 5×5×5 k-mesh, further k-points of its own for the field's response): 99 s on 4 vCPUs (Intel Xeon Platinum 8259CL).", "pydefect, finite-size charge corrections, 35 runs: 2 to 4 s each on 4 vCPUs, summing to 74 s.", "Our DFT code, r²SCAN single point with band energies (9 atoms, 6×6×6 k-mesh, bands at 18 k-points): 13 s on 4 vCPUs (Intel Xeon).", "Its runs, timed or not, include those on the perfect crystal, and any on an element, but not those behind its hull of competing phases."]}}